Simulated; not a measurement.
{"formula": "Ca3AlAs3", "space_group": "Pnma", "property": "Seebeck coefficient against doping and temperature", "of": {"carriers": "holes"}, "method": {"name": "Boltzmann equation at a constant relaxation time, on r²SCAN's bands with spin–orbit coupling", "program": "The DFT code and BoltzTraP2 26.3.1", "known_error": "In our only tests with gaps over 1 eV in r²SCAN, on three oxides and TiCoSb, whose gaps reach 2.2 eV, it fell short of all 14 measured coefficients, typically by a third. Our checks add no k-points between the lines that a note describes, so a value can occasionally be off by several times what they show, above all where many bands cross near an edge, as in a supercell."}, "notes": ["Each mass is that of one parabolic band with as many holes and the same conductivity or Seebeck coefficient. Those are of the holes alone, and count the undoped crystal's own among them.", "The values without an axis are for grains of all orientations side by side.", "While one sign of carrier conducts, the coefficient depends on how the relaxation time changes with energy, and not on its length. The second set of values has scattering in proportion to the density of states, which in doped crystals missed measurements by more, nearly always falling short, and sometimes had the wrong sign.", "Doping only moves the Fermi level in the static crystal's bands, which is crude at 10²¹ per cm³. Phonon drag and polarons are left out, and whether the crystal can be so doped or so heated isn't calculated."], "caution": "Some of these results are doubtful; see the notes after them.", "values": {"net_doping_per_cm3": [1e+18, 1e+19, 1e+20, 1e+21], "seebeck_coefficient_microvolt_per_K": {"300 K": [427, 241, 111, 27], "600 K": [560, 365, 190, 72], "900 K": [562, 440, 254, 113]}, "seebeck_coefficient_with_scattering_by_density_of_states_microvolt_per_K": {"300 K": [342, 156, 35, -15], "600 K": [459, 264, 95, -5], "900 K": [395, 335, 151, 19]}, "seebeck_coefficient_by_axis_microvolt_per_K": {"a": {"300 K": [458, 271, 127, -14], "600 K": [570, 374, 187, 18], "900 K": [561, 422, 228, 53]}, "b": {"300 K": [420, 234, 107, 50], "600 K": [566, 371, 204, 98], "900 K": [554, 463, 279, 140]}, "c": {"300 K": [421, 236, 107, -11], "600 K": [542, 347, 168, 29], "900 K": [581, 409, 220, 72]}}, "conductivity_over_relaxation_time_1e18_per_ohm_m_s": {"300 K": [0.043, 0.4, 3.0, 14], "600 K": [0.029, 0.28, 2.5, 14], "900 K": [0.022, 0.21, 1.9, 13]}, "conductivity_over_relaxation_time_by_axis_1e18_per_ohm_m_s": {"a": {"300 K": [0.022, 0.21, 2.0, 7.7], "600 K": [0.018, 0.18, 1.6, 7.0], "900 K": [0.014, 0.13, 1.2, 5.9]}, "b": {"300 K": [0.065, 0.61, 4.2, 27], "600 K": [0.043, 0.42, 3.7, 26], "900 K": [0.036, 0.33, 3.1, 25]}, "c": {"300 K": [0.041, 0.38, 2.8, 7.6], "600 K": [0.026, 0.25, 2.1, 7.6], "900 K": [0.017, 0.17, 1.5, 7.0]}}, "undoped_seebeck_coefficient_microvolt_per_K": {"600 K": -449, "900 K": -388}, "undoped_seebeck_coefficient_with_scattering_by_density_of_states_microvolt_per_K": {"600 K": -617, "900 K": -519}, "undoped_seebeck_coefficient_by_axis_microvolt_per_K": {"a": {"600 K": -353, "900 K": -315}, "b": {"600 K": -603, "900 K": -472}, "c": {"600 K": 149, "900 K": -24}}, "undoped_conductivity_over_relaxation_time_1e18_per_ohm_m_s": {"600 K": 0.00022, "900 K": 0.012}, "undoped_conductivity_over_relaxation_time_by_axis_1e18_per_ohm_m_s": {"a": {"600 K": 0.00012, "900 K": 0.0059}, "b": {"600 K": 0.00045, "900 K": 0.024}, "c": {"600 K": 9.8e-05, "900 K": 0.0044}}, "undoped_carriers_of_each_sign_per_cm3": {"600 K": 2100000000000000.0, "900 K": 1.2e+17}, "fermi_level_below_the_valence_band_top_eV": {"300 K": [-0.06, 0.0, 0.1, 0.28], "600 K": [-0.2, -0.08, 0.06, 0.27], "900 K": [-0.38, -0.2, -0.01, 0.24]}, "conductivity_mass_in_electron_masses": {"300 K": [0.66, 0.7, 0.94, 2.0], "600 K": [0.98, 0.99, 1.1, 2.1], "900 K": [1.3, 1.4, 1.5, 2.2]}, "seebeck_mass_in_electron_masses": {"300 K": [0.6, 0.63, 0.88, 0.91], "600 K": [0.84, 0.85, 0.95, 1.2], "900 K": [1.0, 1.0, 1.1, 1.4]}, "highest_power_factor_over_relaxation_time_1e10_W_per_m_K2_s": {"300 K": 3.9, "600 K": 9.5, "900 K": 16}, "doping_at_that_power_factor_per_cm3": {"300 K": 2e+20, "600 K": 2e+20, "900 K": 6e+20}, "seebeck_coefficient_at_that_power_factor_microvolt_per_K": {"300 K": 95, "600 K": 146, "900 K": 140}, "with_a_coefficient_of_at_least_100_microvolt_per_K": {"highest_power_factor_over_relaxation_time_1e10_W_per_m_K2_s": {"300 K": 3.8}, "doping_at_that_power_factor_per_cm3": {"300 K": 1e+20}, "seebeck_coefficient_at_that_power_factor_microvolt_per_K": {"300 K": 101}}, "gap_of_these_bands_eV": 1.01}, "structure": {"cell": {"a": 12.234, "b": 4.194, "c": 13.418}, "sites": [["Ca", "4c", 0.0678, 0.25, 0.1061], ["Ca", "4c", 0.2725, 0.25, 0.2876], ["Ca", "4c", 0.3526, 0.25, 1.0001], ["Al", "4c", 0.0597, 0.25, 0.7026], ["As", "4c", 0.0416, 0.25, 0.351], ["As", "4c", 0.1022, 0.25, 0.8847], ["As", "4c", 0.2452, 0.25, 0.6251]], "relaxed_in": "r²SCAN", "starting_structure": "a calculated one from the Materials Project"}, "ground_state": {"method": "r²SCAN", "program": "dft", "energy_above_hull_meV_per_atom": 0, "magnetic_order": "none"}, "notes_on_the_results": {"notes": ["The undoped crystal's own electrons and holes change the coefficient by 10 μV/K or more up to 10¹⁸ per cm³ at 900 K, and the second set's often at heavier doping and lower temperature too. Those values hang on the gap, and on giving electrons and holes the same relaxation time. r²SCAN usually makes a gap too narrow. HSE06 gives these bands a gap of 1.26 eV.", "The bands have a gap of 1.01 eV, against a gap of 1.08 eV without spin–orbit coupling.", "The sums count the calculated bands' states within 1.2 eV of the band edges, with BoltzTraP2's limit on the Fermi function's argument (fd._FD_XMAX) set to 60. For the second set, our script finds the mean squared velocity at each energy in bins of 0.005 meV, on up to eight randomly shifted k-meshes.", "BoltzTraP2 interpolated the bands from 217 k-points that symmetry leaves distinct, and misses further points near the edges by about 2 meV. The crystal's lattice planes lie up to 13.4 Å apart, so each k-point near a band edge was put on a line of 12 across the zone, at right angles to those planes. As a check, the sums were repeated with lines of half as many, and with a Fourier series that is smoother from one line to the next, each time with other random shifts. That changes the given tables of Seebeck coefficients and conductivities by 5% or less, with a coefficient's size taken as at least 86 μV/K and at most 500.", "The undoped values hang on the gap, and the coefficient above all on the assumption that electrons and holes have the same relaxation time. At 600 K they hold only for a perfect crystal, since a real one's defects can outnumber so few carriers. At 300 K so few carriers cross the gap that they aren't given.", "The highest power factor is sought among the dopings of 10¹⁷ to 10²¹ per cm³ that give the coefficient the carriers' own sign, and leave the Fermi level within 0.5 eV of the gap. At 300 K its coefficient is under 100 μV/K in size, so the carriers' own conduction of heat would leave a poor thermoelectric.", "The remaining notes are on the crystal's structure and ground state.", "Learned potentials relaxed some other structures of this formula and put them higher, and DFT didn't calculate them, so one may still be lower.", "At its size, the gap in r²SCAN is typically 20 to 40% too narrow, by our tests, and can be under half the real one."]}, "run_times": {"this_property": ["r²SCAN+SOC single point with band energies, 3 runs (28 atoms, 12 k-points): from 74 s (bands at 20 k-points) to 4.1 min (bands at 83 k-points) on 16 vCPUs, summing to 7.2 min.", "r²SCAN+SOC single point with band energies (28 atoms, 12 k-points, bands at 85 k-points): 5.3 min on 16 vCPUs (Intel Xeon).", "BoltzTraP2, band interpolation and Boltzmann transport, 3 runs (28 atoms, 22 bands): from 14 s to 16 s (both of those: 217 irreducible k-points) on 4 vCPUs (AMD EPYC), summing to 46 s.", "Together these used 3.4 vCPU-hours."]}}